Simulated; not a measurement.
{"formula": "Rb5UO5", "space_group": "C2/m", "property": "orbital make-up of the electronic states", "method": {"name": "r²SCAN+U (U = 1 eV on uranium), with Löwdin's projections of the states", "program": "dft", "known_error": "We haven't tested it with a U on an f shell, and without a U another choice of orbitals often changes a share by 10 to 60% of itself, and typically moves a centre by 0.1 eV, or by 0.3 for an early metal's d and 0.7 for a metal's p."}, "notes": ["The DFT code projects the states on free atoms' orbitals, made orthogonal by Löwdin's method, and our own script averages over energy, so counts and shares are approximate.", "A shell's centre is the mean energy of the middle 80% of its filled states, over all its element's atoms, and its marks are the means around their 10% and 90% points. Its count includes its share of the bonds, so a formally empty shell has one too.", "What a shell has below the lowest energy that is counted, as in the 2s bands of N, O and F, is left out, so its count can be short.", "Energies are from the Fermi level, and states are counted down to −12 eV, or −17 for Rb 4p. A shell may have gaps between its marks, so its centre is a mean and needn't be a level. Weight in a distant band can pull a mark far out, and the centre too.", "The U lowers the filled states of the shell that it acts on and raises the empty ones, so these figures depend on its size.", "In reality the 5f states of U are much changed by spin–orbit coupling and by correlation, which are left out, so their figures are only a rough guide.", "Densities of states are of both spins, and are converged to about 5%, except beside narrow peaks and in dips. Those at the Fermi level are averaged over about 0.1 eV, so beside a steep edge they take in its tail.", "The empty d shell of Rb isn't projected on, though those of Ca, Sr and Ba are. So the other atoms' figures take in part of that weight, and can read up to about a fifth higher than they would beside one of those three.", "The d shell of U is wide enough to take in part of the neighbours' states, so its weight in the filled states and at the Fermi level can be too high.", "These states are calculated without spin–orbit coupling, which would split Rb 4p."], "caution": "Some of these results are doubtful; see the notes after them.", "values": {"filled_shells": {"Rb 4p": {"electrons_per_atom": 6.0, "centre_eV": -12.34, "lower_mark_eV": -13.2, "upper_mark_eV": -12.0}, "U 6d": {"electrons_per_atom": 1.7, "centre_eV": -4.49, "lower_mark_eV": -4.9, "upper_mark_eV": -3.8}, "U 5f": {"electrons_per_atom": 2.4, "centre_eV": -3.35, "lower_mark_eV": -3.9, "upper_mark_eV": -2.2}, "O 2p": {"electrons_per_atom": 4.8, "centre_eV": -3.42, "lower_mark_eV": -4.7, "upper_mark_eV": -2.2}}, "states_at_the_fermi_level_per_eV_per_atom": 0.12, "mean_states_per_eV_per_atom_in_ranges_from_the_fermi_level": {"−1.5 to 0 eV": 0.061, "−0.3 to 0 eV": 0.13, "0 to 0.3 eV": 0.12, "0 to 1.5 eV": 0.43}, "shares_at_the_fermi_level_percent": {"O 2p": 3, "U 5f": 1, "the rest": 96}, "states_at_the_fermi_level_per_eV_per_atom_of_its_element": {"U 6d": 0.001, "U 5f": 0.015, "O 2p": 0.008}}, "structure": {"cell": {"a": 14.608, "b": 4.456, "c": 9.734, "beta": 102.95}, "sites": [["Rb", "2a", 0, 0, 0], ["Rb", "4i", 0.3447, 0, 0.6354], ["Rb", "4i", 0.365, 0, 0.2465], ["U", "2c", 0, 0, 0.5], ["O", "2d", 0, 0.5, 0.5], ["O", "4i", 0.007, 0, 0.291], ["O", "4i", 0.1425, 0, 0.5598]], "relaxed_in": "r²SCAN+U (U = 1 eV on uranium)", "starting_structure": "a calculated one from the Alexandria database"}, "ground_state": {"method": "r²SCAN+U", "program": "dft", "energy_above_hull_meV_per_atom": 21, "magnetic_order": "none"}, "notes_on_the_results": {"notes": ["Within 1.5 eV of the Fermi level the density of states, per eV and atom and averaged over about 0.1 eV, is highest (1.05) at +0.85 eV. It stays above half of that from +0.78 to +0.97 eV. Unaveraged, it is under 0.002, as in a gap or a very light band, from about −1.86 to −0.86 eV.", "The rest of the states lies in shells that aren't named, such as most elements' outer s, or in no orbital, as between the atoms. At the Fermi level it is so large that the named shells are a poor description. Most metals' empty p shells aren't projected on, so their neighbours' counts and shares take in part of that weight.", "The remaining notes are on the crystal's structure and ground state.", "The ground state's Fermi level lies about 0.9 eV above a gap of about 1.0 eV, with 1 electron between them for every 11 atoms.", "The crystal comes out as a metal with its U, which suits insulators: a U favours moments, and an order of charges or orbitals that would open a gap can be missed."]}, "run_times": {"this_property": ["r²SCAN+U single point with density of states (11 atoms, 256 k-points, 1,792-point k-mesh for the density of states): 1.8 min on 16 vCPUs (Intel Xeon)."]}}